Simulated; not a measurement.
{"material": "amorphous Al₀.₉La₀.₁O₁.₅ on GaN", "family": "amorphous insulators on GaN and silicon carbide", "design": {"channel": "GaN", "host": "Al", "guest": "La", "share": 0.1, "nitrogen": 0}, "what": "one periodic stack of amorphous Al₀.₉La₀.₁O₁.₅ and GaN(0001), with two interfaces", "formula": "Al45Ga120La5H18N120O84", "method": "Quenched from the melt with the learned potential PET-MAD, and partly relaxed in r²SCAN with the channel's inner planes held. The barriers use this stack's line-up, HSE06 edges for the channel, and dielectric-dependent PBE0 edges for the vibrating glass. The channel is two mirrored halves, whose backs are capped with hydrogen and face each other across a gap.", "check_against_measurements": {"summary": "Barriers for holes were compared with 18 photoemission values from three groups, mostly of simple oxides on GaN. A change of insulator within one group's values was 0.63 eV off, against 1.03 eV for predicting no change, but among the metal oxides alone it was hardly better than predicting no change. Barriers for electrons failed the same check (1.6 eV off, no better than no change), and oxynitrides, the interface's own dipole and the other properties are unchecked.", "properties": {"barrier for holes": {"bar": "missed, with an error in a change of 0.63 eV, where 0.5 was allowed and predicting no change gives 1.03", "least_change_taken_as_resolved": "0.65 eV"}}, "failed": {"barrier for electrons": "an error in a change of 1.63 eV, against a bar of 0.50 and 1.60 for predicting no change"}}, "known_limit": "Against 12 measured cases on GaN and SiC, ten of this method's conduction edges were within about 0.8 eV, as often high as low. MgO's was about 3 eV too low, and that of an oxide of Al and Ti 1.5 eV too high. So a change in the barrier for electrons between insulators was no better than predicting none.", "caveats": ["By our own rule, a cell is partly crystallised if its cations' strongest Bragg peak is over half a perfect crystal's. Glassy ones have 0.15 to 0.4 of it, and some lie between.", "The hybrid's gaps of these glasses can miss those of real films by about 2 eV either way. Silica's is 9.9 eV against a measured 8.9 (Afanas'ev and Stesmans, 2000), and MgO's barriers on GaN are 2.3 eV for holes and 0.1 for electrons, against a measured 1.2 and 2.8 (Supardan and colleagues, 2019)."], "against_photoemission": "This very pair wasn't compared. In the check's Al₂O₃ on GaN, the insulator's conduction edge over the channel's valence edge is 0.13 eV above the median of 3 series of measurements (whose values span 0.8 eV), and the barrier for holes is within 0.1 eV of the median of 2 series of measurements (whose values span 0.8 eV). This design may miss by another amount.", "quench_ps": 13.8, "partly_crystallised": false, "strongest_bragg_peak_of_the_cations": 0.218, "barriers_ev": {"electrons": 2.641, "holes": 1.267}, "r2scan_gap_at_one_k_point_ev": 1.527, "largest_force_left_ev_angstrom": 0.108, "structure_from_learned_potential": {"lattice_angstrom": [[9.567, 5.524, 0.0], [-9.567, 5.524, 0.0], [0.0, 0.0, 46.427]], "sites_fractional": [["Ga", 0.0024, 0.507, 0.6017], ["Ga", 0.1717, 0.8398, 0.6051], ["Ga", 0.0032, 0.0044, 0.6008], ["Ga", 0.1724, 0.3379, 0.603], ["Ga", 0.3344, 0.667, 0.6012], ["Ga", 0.3317, 0.165, 0.6058], ["Ga", 0.5004, 0.5018, 0.6061], ["Ga", 0.6742, 0.8365, 0.603], ["Ga", 0.5114, 0.0172, 0.6074], ["Ga", 0.6733, 0.3404, 0.604], ["Ga", 0.8388, 0.6694, 0.6024], ["Ga", 0.8437, 0.1761, 0.6076], ["N", 0.1695, 0.6719, 0.5893], ["N", 0.3415, 0.0039, 0.5914], ["N", 0.1696, 0.171, 0.5891], ["N", 0.3387, 0.5024, 0.5894], ["N", 0.5053, 0.8418, 0.5931], ["N", 0.5011, 0.3343, 0.5923], ["N", 0.668, 0.6656, 0.5905], ["N", 0.8359, 0.0079, 0.5902], ["N", 0.677, 0.1748, 0.5914], ["N", 0.8362, 0.5043, 0.589], ["N", 0.0046, 0.8372, 0.5897], ["N", 0.0062, 0.3406, 0.5906], ["Ga", 0.1667, 0.6676, 0.5477], ["Ga", 0.3348, 0.0007, 0.5492], ["Ga", 0.1677, 0.1675, 0.5478], ["Ga", 0.3342, 0.4996, 0.5478], ["Ga", 0.5011, 0.8359, 0.5491], ["Ga", 0.4997, 0.3332, 0.5494], ["Ga", 0.666, 0.6657, 0.5484], ["Ga", 0.8335, 0.002, 0.5483], ["Ga", 0.6682, 0.1673, 0.5492], ["Ga", 0.8332, 0.5001, 0.5474], ["Ga", 0.0011, 0.8336, 0.5479], ["Ga", 0.0002, 0.3333, 0.5485], ["N", 0.0, 0.5, 0.5346], ["N", 0.1667, 0.8333, 0.5346], ["N", 0.0, 0.0, 0.5346], ["N", 0.1667, 0.3333, 0.5346], ["N", 0.3333, 0.6667, 0.5346], ["N", 0.3333, 0.1667, 0.5346], ["N", 0.5, 0.5, 0.5346], ["N", 0.6667, 0.8333, 0.5346], ["N", 0.5, 0.0, 0.5346], ["N", 0.6667, 0.3333, 0.5346], ["N", 0.8333, 0.6667, 0.5346], ["N", 0.8333, 0.1667, 0.5346], ["Ga", 0.0, 0.5, 0.4925], ["Ga", 0.1667, 0.8333, 0.4925], ["Ga", 0.0, 0.0, 0.4925], ["Ga", 0.1667, 0.3333, 0.4925], ["Ga", 0.3333, 0.6667, 0.4925], ["Ga", 0.3333, 0.1667, 0.4925], ["Ga", 0.5, 0.5, 0.4925], ["Ga", 0.6667, 0.8333, 0.4925], ["Ga", 0.5, 0.0, 0.4925], ["Ga", 0.6667, 0.3333, 0.4925], ["Ga", 0.8333, 0.6667, 0.4925], ["Ga", 0.8333, 0.1667, 0.4925], ["N", 0.1667, 0.6667, 0.4787], ["N", 0.3333, 1.0, 0.4787], ["N", 0.1667, 0.1667, 0.4787], ["N", 0.3333, 0.5, 0.4787], ["N", 0.5, 0.8333, 0.4787], ["N", 0.5, 0.3333, 0.4787], ["N", 0.6667, 0.6667, 0.4787], ["N", 0.8333, 1.0, 0.4787], ["N", 0.6667, 0.1667, 0.4787], ["N", 0.8333, 0.5, 0.4787], ["N", 0.0, 0.8333, 0.4787], ["N", 1.0, 0.3333, 0.4787], ["Ga", 0.1667, 0.6667, 0.4365], ["Ga", 0.3333, 1.0, 0.4365], ["Ga", 0.1667, 0.1667, 0.4365], ["Ga", 0.3333, 0.5, 0.4365], ["Ga", 0.5, 0.8333, 0.4365], ["Ga", 0.5, 0.3333, 0.4365], ["Ga", 0.6667, 0.6667, 0.4365], ["Ga", 0.8333, 1.0, 0.4365], ["Ga", 0.6667, 0.1667, 0.4365], ["Ga", 0.8333, 0.5, 0.4365], ["Ga", 0.0, 0.8333, 0.4365], ["Ga", 1.0, 0.3333, 0.4365], ["N", 0.0, 0.5, 0.4227], ["N", 0.1667, 0.8333, 0.4227], ["N", 0.0, 0.0, 0.4227], ["N", 0.1667, 0.3333, 0.4227], ["N", 0.3333, 0.6667, 0.4227], ["N", 0.3333, 0.1667, 0.4227], ["N", 0.5, 0.5, 0.4227], ["N", 0.6667, 0.8333, 0.4227], ["N", 0.5, 0.0, 0.4227], ["N", 0.6667, 0.3333, 0.4227], ["N", 0.8333, 0.6667, 0.4227], ["N", 0.8333, 0.1667, 0.4227], ["Ga", 0.0, 0.5, 0.3806], ["Ga", 0.1667, 0.8333, 0.3806], ["Ga", 0.0, 0.0, 0.3806], ["Ga", 0.1667, 0.3333, 0.3806], ["Ga", 0.3333, 0.6667, 0.3806], ["Ga", 0.3333, 0.1667, 0.3806], ["Ga", 0.5, 0.5, 0.3806], ["Ga", 0.6667, 0.8333, 0.3806], ["Ga", 0.5, 0.0, 0.3806], ["Ga", 0.6667, 0.3333, 0.3806], ["Ga", 0.8333, 0.6667, 0.3806], ["Ga", 0.8333, 0.1667, 0.3806], ["N", 0.1667, 0.6667, 0.3668], ["N", 0.3333, 1.0, 0.3668], ["N", 0.1667, 0.1667, 0.3668], ["N", 0.3333, 0.5, 0.3668], ["N", 0.5, 0.8333, 0.3668], ["N", 0.5, 0.3333, 0.3668], ["N", 0.6667, 0.6667, 0.3668], ["N", 0.8333, 1.0, 0.3668], ["N", 0.6667, 0.1667, 0.3668], ["N", 0.8333, 0.5, 0.3668], ["N", 0.0, 0.8333, 0.3668], ["N", 1.0, 0.3333, 0.3668], ["H", 0.3333, 1.0, 0.3448], ["H", 0.1667, 0.1667, 0.3448], ["H", 0.3333, 0.5, 0.3448], ["H", 0.5, 0.8333, 0.3448], ["H", 0.6667, 0.6667, 0.3448], ["H", 0.6667, 0.1667, 0.3448], ["H", 0.8333, 0.5, 0.3448], ["H", 0.0, 0.8333, 0.3448], ["H", 1.0, 0.3333, 0.3448], ["Ga", 0.0002, 0.4998, 0.0035], ["Ga", 0.1655, 0.8279, 0.9993], ["Ga", 0.9949, 0.999, 0.9987], ["Ga", 0.1664, 0.3312, 0.9976], ["Ga", 0.3252, 0.6628, 0.0009], ["Ga", 0.3252, 0.1627, 0.9987], ["Ga", 0.5021, 0.5046, 0.9977], ["Ga", 0.6589, 0.8319, 0.0023], ["Ga", 0.4976, 0.002, 0.0003], ["Ga", 0.6729, 0.3364, 0.002], ["Ga", 0.8341, 0.6653, 0.0019], ["Ga", 0.8319, 0.1623, 0.0005], ["N", 0.1664, 0.6676, 0.0159], ["N", 0.3302, 0.9995, 0.0132], ["N", 0.1619, 0.1628, 0.0136], ["N", 0.3335, 0.4984, 0.0129], ["N", 0.4921, 0.8332, 0.014], ["N", 0.4978, 0.3328, 0.0105], ["N", 0.6662, 0.6672, 0.0142], ["N", 0.8302, 0.9957, 0.0143], ["N", 0.665, 0.1642, 0.0144], ["N", 0.8338, 0.5011, 0.0165], ["N", 0.0018, 0.8355, 0.0123], ["N", 0.9992, 0.3293, 0.0132], ["Ga", 0.1673, 0.6676, 0.0569], ["Ga", 0.3329, 1.0, 0.0556], ["Ga", 0.1659, 0.1661, 0.0555], ["Ga", 0.3332, 0.4992, 0.0553], ["Ga", 0.4985, 0.8334, 0.0562], ["Ga", 0.4992, 0.3335, 0.055], ["Ga", 0.6662, 0.6661, 0.0561], ["Ga", 0.8337, 0.9996, 0.0562], ["Ga", 0.6665, 0.1658, 0.0563], ["Ga", 0.8336, 0.5003, 0.0574], ["Ga", 0.001, 0.8343, 0.0554], ["Ga", 0.0006, 0.3323, 0.0557], ["N", 0.0, 0.5, 0.0697], ["N", 0.1667, 0.8333, 0.0697], ["N", 0.0, 0.0, 0.0697], ["N", 0.1667, 0.3333, 0.0697], ["N", 0.3333, 0.6667, 0.0697], ["N", 0.3333, 0.1667, 0.0697], ["N", 0.5, 0.5, 0.0697], ["N", 0.6667, 0.8333, 0.0697], ["N", 0.5, 0.0, 0.0697], ["N", 0.6667, 0.3333, 0.0697], ["N", 0.8333, 0.6667, 0.0697], ["N", 0.8333, 0.1667, 0.0697], ["Ga", 0.0, 0.5, 0.1119], ["Ga", 0.1667, 0.8333, 0.1119], ["Ga", 0.0, 0.0, 0.1119], ["Ga", 0.1667, 0.3333, 0.1119], ["Ga", 0.3333, 0.6667, 0.1119], ["Ga", 0.3333, 0.1667, 0.1119], ["Ga", 0.5, 0.5, 0.1119], ["Ga", 0.6667, 0.8333, 0.1119], ["Ga", 0.5, 0.0, 0.1119], ["Ga", 0.6667, 0.3333, 0.1119], ["Ga", 0.8333, 0.6667, 0.1119], ["Ga", 0.8333, 0.1667, 0.1119], ["N", 0.1667, 0.6667, 0.1257], ["N", 0.3333, 1.0, 0.1257], ["N", 0.1667, 0.1667, 0.1257], ["N", 0.3333, 0.5, 0.1257], ["N", 0.5, 0.8333, 0.1257], ["N", 0.5, 0.3333, 0.1257], ["N", 0.6667, 0.6667, 0.1257], ["N", 0.8333, 1.0, 0.1257], ["N", 0.6667, 0.1667, 0.1257], ["N", 0.8333, 0.5, 0.1257], ["N", 0.0, 0.8333, 0.1257], ["N", 1.0, 0.3333, 0.1257], ["Ga", 0.1667, 0.6667, 0.1678], ["Ga", 0.3333, 1.0, 0.1678], ["Ga", 0.1667, 0.1667, 0.1678], ["Ga", 0.3333, 0.5, 0.1678], ["Ga", 0.5, 0.8333, 0.1678], ["Ga", 0.5, 0.3333, 0.1678], ["Ga", 0.6667, 0.6667, 0.1678], ["Ga", 0.8333, 1.0, 0.1678], ["Ga", 0.6667, 0.1667, 0.1678], ["Ga", 0.8333, 0.5, 0.1678], ["Ga", 0.0, 0.8333, 0.1678], ["Ga", 1.0, 0.3333, 0.1678], ["N", 0.0, 0.5, 0.1816], ["N", 0.1667, 0.8333, 0.1816], ["N", 0.0, 0.0, 0.1816], ["N", 0.1667, 0.3333, 0.1816], ["N", 0.3333, 0.6667, 0.1816], ["N", 0.3333, 0.1667, 0.1816], ["N", 0.5, 0.5, 0.1816], ["N", 0.6667, 0.8333, 0.1816], ["N", 0.5, 0.0, 0.1816], ["N", 0.6667, 0.3333, 0.1816], ["N", 0.8333, 0.6667, 0.1816], ["N", 0.8333, 0.1667, 0.1816], ["Ga", 0.0, 0.5, 0.2238], ["Ga", 0.1667, 0.8333, 0.2238], ["Ga", 0.0, 0.0, 0.2238], ["Ga", 0.1667, 0.3333, 0.2238], ["Ga", 0.3333, 0.6667, 0.2238], ["Ga", 0.3333, 0.1667, 0.2238], ["Ga", 0.5, 0.5, 0.2238], ["Ga", 0.6667, 0.8333, 0.2238], ["Ga", 0.5, 0.0, 0.2238], ["Ga", 0.6667, 0.3333, 0.2238], ["Ga", 0.8333, 0.6667, 0.2238], ["Ga", 0.8333, 0.1667, 0.2238], ["N", 0.1667, 0.6667, 0.2375], ["N", 0.3333, 1.0, 0.2375], ["N", 0.1667, 0.1667, 0.2375], ["N", 0.3333, 0.5, 0.2375], ["N", 0.5, 0.8333, 0.2375], ["N", 0.5, 0.3333, 0.2375], ["N", 0.6667, 0.6667, 0.2375], ["N", 0.8333, 1.0, 0.2375], ["N", 0.6667, 0.1667, 0.2375], ["N", 0.8333, 0.5, 0.2375], ["N", 0.0, 0.8333, 0.2375], ["N", 1.0, 0.3333, 0.2375], ["H", 0.3333, 1.0, 0.2595], ["H", 0.1667, 0.1667, 0.2595], ["H", 0.3333, 0.5, 0.2595], ["H", 0.5, 0.8333, 0.2595], ["H", 0.6667, 0.6667, 0.2595], ["H", 0.6667, 0.1667, 0.2595], ["H", 0.8333, 0.5, 0.2595], ["H", 0.0, 0.8333, 0.2595], ["H", 1.0, 0.3333, 0.2595], ["O", 0.7905, 0.1144, 0.9614], ["Al", 0.8519, 0.8363, 0.6542], ["O", 0.4706, 0.0059, 0.7591], ["O", 0.3864, 0.7652, 0.7358], ["O", 0.1691, 0.8062, 0.7408], ["O", 0.2754, 0.1112, 0.9586], ["Al", 0.6664, 0.677, 0.7731], ["Al", 0.8627, 0.5042, 0.9451], ["Al", 0.8149, 0.3189, 0.7219], ["O", 0.0196, 0.5372, 0.9655], ["Al", 0.5599, 0.797, 0.7382], ["Al", 0.6791, 0.1747, 0.9489], ["Al", 0.2674, 0.6359, 0.7109], ["O", 0.8477, 0.3839, 0.686], ["O", 0.4652, 0.0502, 0.818], ["Al", 0.5139, 0.4201, 0.6756], ["Al", 0.2265, 0.8334, 0.8851], ["Al", 0.5056, 0.3339, 0.7936], ["O", 0.2996, 0.9935, 0.9072], ["Al", 0.9765, 0.3719, 0.6642], ["Al", 0.0165, 0.6276, 0.7381], ["Al", 0.6208, 0.2193, 0.6691], ["Al", 0.7365, 0.4733, 0.8368], ["O", 0.1435, 0.4798, 0.6799], ["O", 0.3088, 0.1059, 0.8525], ["La", 0.5178, 0.8396, 0.6685], ["Al", 0.4791, 0.6834, 0.9466], ["O", 0.3072, 0.6353, 0.6405], ["O", 0.9618, 0.121, 0.7796], ["O", 0.696, 0.9399, 0.7568], ["O", 0.9353, 0.2165, 0.8756], ["O", 0.3192, 0.245, 0.7944], ["O", 0.4989, 0.646, 0.7632], ["O", 0.1697, 0.1565, 0.9047], ["La", 0.9726, 0.3306, 0.8267], ["O", 0.1791, 0.2698, 0.7441], ["O", 0.9487, 0.6863, 0.77], ["Al", 0.3202, 0.8343, 0.7627], ["O", 0.2719, 0.1201, 0.6424], ["Al", 0.1465, 0.1535, 0.9436], ["O", 0.633, 0.8062, 0.8602], ["O", 0.7486, 0.7254, 0.7398], ["O", 0.4994, 0.6986, 0.9101], ["O", 0.8483, 0.4566, 0.7455], ["Al", 0.7022, 0.6234, 0.9384], ["Al", 0.2642, 0.2369, 0.7149], ["O", 0.7204, 0.6167, 0.8389], ["Al", 0.111, 0.2516, 0.8791], ["Al", 0.6361, 0.707, 0.832], ["O", 0.9533, 0.659, 0.7041], ["La", 0.8864, 0.0223, 0.7241], ["O", 0.1034, 0.0065, 0.8009], ["Al", 0.172, 0.6608, 0.6564], ["O", 0.123, 0.1206, 0.6922], ["O", 0.735, 0.1151, 0.8016], ["Al", 0.6739, 0.3521, 0.8963], ["O", 0.7356, 0.3403, 0.9648], ["O", 0.4014, 0.6256, 0.6921], ["O", 0.5554, 0.0614, 0.6477], ["O", 0.729, 0.8136, 0.8006], ["O", 0.5785, 0.2526, 0.771], ["Al", 0.5005, 0.1524, 0.7377], ["Al", 0.0836, 0.8686, 0.7746], ["O", 0.0659, 0.9805, 0.7476], ["O", 0.8315, 0.6369, 0.9629], ["O", 0.3457, 0.1431, 0.7269], ["O", 0.6448, 0.5092, 0.7817], ["O", 0.2573, 0.7277, 0.9089], ["Al", 0.3235, 0.9879, 0.9448], ["O", 0.9742, 0.0166, 0.9573], ["O", 0.6328, 0.8372, 0.9627], ["O", 0.9907, 0.9985, 0.6411], ["Al", 0.5051, 0.1644, 0.8493], ["Al", 0.3082, 0.484, 0.666], ["O", 0.1799, 0.3071, 0.9597], ["La", 0.1605, 0.9116, 0.6959], ["O", 0.6391, 0.1881, 0.7127], ["Al", 0.794, 0.9604, 0.9434], ["O", 0.7083, 0.3695, 0.6432], ["Al", 0.0985, 0.3775, 0.7513], ["O", 0.4992, 0.0502, 0.959], ["Al", 0.1264, 0.1305, 0.7724], ["Al", 0.3341, 0.8709, 0.8193], ["O", 0.1302, 0.2161, 0.8427], ["Al", 0.6636, 0.8183, 0.8961], ["Al", 0.7622, 0.1434, 0.8872], ["O", 0.1805, 0.3228, 0.6433], ["O", 0.6514, 0.8744, 0.7054], ["Al", 0.8278, 0.5237, 0.6649], ["O", 0.1664, 0.8092, 0.6434], ["O", 0.8901, 0.8473, 0.6905], ["O", 0.0548, 0.7542, 0.8749], ["O", 0.8026, 0.4505, 0.8697], ["O", 0.8514, 0.6783, 0.6429], ["O", 0.4961, 0.2588, 0.6781], ["O", 0.7246, 0.2393, 0.9142], ["Al", 0.3145, 0.1445, 0.8898], ["O", 0.3712, 0.7652, 0.7947], ["O", 0.6915, 0.5388, 0.6871], ["Al", 0.1587, 0.6516, 0.9403], ["O", 0.7661, 0.7903, 0.9224], ["O", 0.5369, 0.5624, 0.9581], ["O", 0.4544, 0.5968, 0.8221], ["O", 0.7353, 0.9952, 0.9088], ["O", 0.237, 0.4164, 0.8883], ["O", 0.989, 0.5543, 0.9167], ["Al", 0.8113, 0.5139, 0.7781], ["Al", 0.8048, 0.6843, 0.7089], ["O", 0.4972, 0.256, 0.8867], ["O", 0.6502, 0.1551, 0.8625], ["Al", 0.7858, 0.9963, 0.7892], ["O", 0.9968, 0.5252, 0.6434], ["O", 0.6982, 0.8296, 0.6424], ["O", 0.7112, 0.486, 0.9214], ["O", 0.3177, 0.6531, 0.9606], ["O", 0.9334, 0.2656, 0.7324], ["O", 0.1233, 0.541, 0.7351], ["O", 0.2504, 0.7552, 0.6882], ["O", 0.5674, 0.3237, 0.8284], ["O", 0.3255, 0.8356, 0.8553], ["O", 0.1838, 0.4578, 0.7851], ["La", 0.3359, 0.6197, 0.8696], ["Al", 0.9869, 0.5755, 0.8786], ["O", 0.2009, 0.8234, 0.9595], ["Al", 0.3644, 0.6009, 0.7911], ["O", 0.8823, 0.2138, 0.6463], ["Al", 0.5816, 0.1047, 0.7892], ["Al", 0.1442, 0.1525, 0.655], ["O", 0.3526, 0.3808, 0.6924], ["O", 0.471, 0.4972, 0.6457], ["Al", 0.2149, 0.1387, 0.8254], ["O", 0.8405, 0.4521, 0.81], ["O", 0.0757, 0.5161, 0.8551], ["O", 0.221, 0.8616, 0.792]]}, "structure_after_r2scan": {"lattice_angstrom": [[9.567, 5.524, 0.0], [-9.567, 5.524, 0.0], [0.0, 0.0, 46.427]], "sites_fractional": [["Ga", 0.0004, 0.5066, 0.602], ["Ga", 0.1699, 0.8396, 0.6052], ["Ga", 0.0013, 0.0039, 0.601], ["Ga", 0.1708, 0.3369, 0.6032], ["Ga", 0.3323, 0.6663, 0.6016], ["Ga", 0.3301, 0.1647, 0.6058], ["Ga", 0.4983, 0.5008, 0.6063], ["Ga", 0.6722, 0.8365, 0.6034], ["Ga", 0.5102, 0.0177, 0.6077], ["Ga", 0.6715, 0.3403, 0.604], ["Ga", 0.8369, 0.669, 0.6027], ["Ga", 0.8415, 0.1758, 0.6071], ["N", 0.1674, 0.6711, 0.5893], ["N", 0.3399, 0.0035, 0.5914], ["N", 0.1676, 0.1703, 0.5891], ["N", 0.337, 0.502, 0.5895], ["N", 0.5034, 0.8415, 0.5931], ["N", 0.4996, 0.3342, 0.5921], ["N", 0.6662, 0.6656, 0.5906], ["N", 0.8342, 0.0074, 0.5902], ["N", 0.6752, 0.1749, 0.5912], ["N", 0.8352, 0.5045, 0.5891], ["N", 0.0028, 0.8369, 0.5897], ["N", 0.0053, 0.3409, 0.5906], ["Ga", 0.1664, 0.6675, 0.5479], ["Ga", 0.3347, 0.0006, 0.5493], ["Ga", 0.1675, 0.1674, 0.5478], ["Ga", 0.334, 0.4996, 0.548], ["Ga", 0.5008, 0.8359, 0.5494], ["Ga", 0.4993, 0.3333, 0.5494], ["Ga", 0.6659, 0.6656, 0.5486], ["Ga", 0.8333, 0.0019, 0.5484], ["Ga", 0.6679, 0.1673, 0.5492], ["Ga", 0.8332, 0.5003, 0.5476], ["Ga", 0.0009, 0.8335, 0.548], ["Ga", 0.0004, 0.3336, 0.5486], ["N", 0.0, 0.5, 0.5346], ["N", 0.1667, 0.8333, 0.5346], ["N", 0.0, 0.0, 0.5346], ["N", 0.1667, 0.3333, 0.5346], ["N", 0.3333, 0.6667, 0.5346], ["N", 0.3333, 0.1667, 0.5346], ["N", 0.5, 0.5, 0.5346], ["N", 0.6667, 0.8333, 0.5346], ["N", 0.5, 0.0, 0.5346], ["N", 0.6667, 0.3333, 0.5346], ["N", 0.8333, 0.6667, 0.5346], ["N", 0.8333, 0.1667, 0.5346], ["Ga", 0.0, 0.5, 0.4925], ["Ga", 0.1667, 0.8333, 0.4925], ["Ga", 0.0, 0.0, 0.4925], ["Ga", 0.1667, 0.3333, 0.4925], ["Ga", 0.3333, 0.6667, 0.4925], ["Ga", 0.3333, 0.1667, 0.4925], ["Ga", 0.5, 0.5, 0.4925], ["Ga", 0.6667, 0.8333, 0.4925], ["Ga", 0.5, 0.0, 0.4925], ["Ga", 0.6667, 0.3333, 0.4925], ["Ga", 0.8333, 0.6667, 0.4925], ["Ga", 0.8333, 0.1667, 0.4925], ["N", 0.1667, 0.6667, 0.4787], ["N", 0.3333, 1.0, 0.4787], ["N", 0.1667, 0.1667, 0.4787], ["N", 0.3333, 0.5, 0.4787], ["N", 0.5, 0.8333, 0.4787], ["N", 0.5, 0.3333, 0.4787], ["N", 0.6667, 0.6667, 0.4787], ["N", 0.8333, 1.0, 0.4787], ["N", 0.6667, 0.1667, 0.4787], ["N", 0.8333, 0.5, 0.4787], ["N", 0.0, 0.8333, 0.4787], ["N", 1.0, 0.3333, 0.4787], ["Ga", 0.1667, 0.6667, 0.4365], ["Ga", 0.3333, 1.0, 0.4365], ["Ga", 0.1667, 0.1667, 0.4365], ["Ga", 0.3333, 0.5, 0.4365], ["Ga", 0.5, 0.8333, 0.4365], ["Ga", 0.5, 0.3333, 0.4365], ["Ga", 0.6667, 0.6667, 0.4365], ["Ga", 0.8333, 1.0, 0.4365], ["Ga", 0.6667, 0.1667, 0.4365], ["Ga", 0.8333, 0.5, 0.4365], ["Ga", 0.0, 0.8333, 0.4365], ["Ga", 1.0, 0.3333, 0.4365], ["N", 0.0, 0.5, 0.4227], ["N", 0.1667, 0.8333, 0.4227], ["N", 0.0, 0.0, 0.4227], ["N", 0.1667, 0.3333, 0.4227], ["N", 0.3333, 0.6667, 0.4227], ["N", 0.3333, 0.1667, 0.4227], ["N", 0.5, 0.5, 0.4227], ["N", 0.6667, 0.8333, 0.4227], ["N", 0.5, 0.0, 0.4227], ["N", 0.6667, 0.3333, 0.4227], ["N", 0.8333, 0.6667, 0.4227], ["N", 0.8333, 0.1667, 0.4227], ["Ga", 0.0, 0.5, 0.3806], ["Ga", 0.1667, 0.8333, 0.3806], ["Ga", 0.0, 0.0, 0.3806], ["Ga", 0.1667, 0.3333, 0.3806], ["Ga", 0.3333, 0.6667, 0.3806], ["Ga", 0.3333, 0.1667, 0.3806], ["Ga", 0.5, 0.5, 0.3806], ["Ga", 0.6667, 0.8333, 0.3806], ["Ga", 0.5, 0.0, 0.3806], ["Ga", 0.6667, 0.3333, 0.3806], ["Ga", 0.8333, 0.6667, 0.3806], ["Ga", 0.8333, 0.1667, 0.3806], ["N", 0.1667, 0.6667, 0.3668], ["N", 0.3333, 1.0, 0.3668], ["N", 0.1667, 0.1667, 0.3668], ["N", 0.3333, 0.5, 0.3668], ["N", 0.5, 0.8333, 0.3668], ["N", 0.5, 0.3333, 0.3668], ["N", 0.6667, 0.6667, 0.3668], ["N", 0.8333, 1.0, 0.3668], ["N", 0.6667, 0.1667, 0.3668], ["N", 0.8333, 0.5, 0.3668], ["N", 0.0, 0.8333, 0.3668], ["N", 1.0, 0.3333, 0.3668], ["H", 0.3333, 1.0, 0.3448], ["H", 0.1667, 0.1667, 0.3448], ["H", 0.3333, 0.5, 0.3448], ["H", 0.5, 0.8333, 0.3448], ["H", 0.6667, 0.6667, 0.3448], ["H", 0.6667, 0.1667, 0.3448], ["H", 0.8333, 0.5, 0.3448], ["H", 0.0, 0.8333, 0.3448], ["H", 1.0, 0.3333, 0.3448], ["Ga", 0.9994, 0.4971, 0.0036], ["Ga", 0.1645, 0.8245, 0.9993], ["Ga", 0.9942, 0.9966, 0.9986], ["Ga", 0.1661, 0.3283, 0.9977], ["Ga", 0.3249, 0.6601, 0.0009], ["Ga", 0.324, 0.1588, 0.9986], ["Ga", 0.502, 0.5021, 0.9978], ["Ga", 0.6589, 0.8297, 0.0022], ["Ga", 0.4961, 0.9988, 0.0003], ["Ga", 0.6722, 0.3331, 0.002], ["Ga", 0.8333, 0.6619, 0.0015], ["Ga", 0.831, 0.1594, 0.0003], ["N", 0.166, 0.6648, 0.016], ["N", 0.3293, 0.9964, 0.0134], ["N", 0.1616, 0.1598, 0.0137], ["N", 0.3334, 0.4957, 0.013], ["N", 0.492, 0.8309, 0.0141], ["N", 0.4973, 0.3299, 0.0106], ["N", 0.6663, 0.665, 0.0142], ["N", 0.8301, 0.9937, 0.0144], ["N", 0.6641, 0.161, 0.0145], ["N", 0.8328, 0.4982, 0.0165], ["N", 0.0008, 0.8326, 0.0123], ["N", 0.9986, 0.3265, 0.0132], ["Ga", 0.1674, 0.6674, 0.0569], ["Ga", 0.3327, 0.9997, 0.0555], ["Ga", 0.1658, 0.1658, 0.0554], ["Ga", 0.3332, 0.4989, 0.0552], ["Ga", 0.4984, 0.8333, 0.0561], ["Ga", 0.4989, 0.333, 0.0548], ["Ga", 0.6664, 0.666, 0.056], ["Ga", 0.8337, 0.9994, 0.0561], ["Ga", 0.6665, 0.1655, 0.0562], ["Ga", 0.8334, 0.5001, 0.0573], ["Ga", 0.0007, 0.8341, 0.0552], ["Ga", 0.0003, 0.3318, 0.0556], ["N", 0.0, 0.5, 0.0697], ["N", 0.1667, 0.8333, 0.0697], ["N", 0.0, 0.0, 0.0697], ["N", 0.1667, 0.3333, 0.0697], ["N", 0.3333, 0.6667, 0.0697], ["N", 0.3333, 0.1667, 0.0697], ["N", 0.5, 0.5, 0.0697], ["N", 0.6667, 0.8333, 0.0697], ["N", 0.5, 0.0, 0.0697], ["N", 0.6667, 0.3333, 0.0697], ["N", 0.8333, 0.6667, 0.0697], ["N", 0.8333, 0.1667, 0.0697], ["Ga", 0.0, 0.5, 0.1119], ["Ga", 0.1667, 0.8333, 0.1119], ["Ga", 0.0, 0.0, 0.1119], ["Ga", 0.1667, 0.3333, 0.1119], ["Ga", 0.3333, 0.6667, 0.1119], ["Ga", 0.3333, 0.1667, 0.1119], ["Ga", 0.5, 0.5, 0.1119], ["Ga", 0.6667, 0.8333, 0.1119], ["Ga", 0.5, 0.0, 0.1119], ["Ga", 0.6667, 0.3333, 0.1119], ["Ga", 0.8333, 0.6667, 0.1119], ["Ga", 0.8333, 0.1667, 0.1119], ["N", 0.1667, 0.6667, 0.1257], ["N", 0.3333, 1.0, 0.1257], ["N", 0.1667, 0.1667, 0.1257], ["N", 0.3333, 0.5, 0.1257], ["N", 0.5, 0.8333, 0.1257], ["N", 0.5, 0.3333, 0.1257], ["N", 0.6667, 0.6667, 0.1257], ["N", 0.8333, 1.0, 0.1257], ["N", 0.6667, 0.1667, 0.1257], ["N", 0.8333, 0.5, 0.1257], ["N", 0.0, 0.8333, 0.1257], ["N", 1.0, 0.3333, 0.1257], ["Ga", 0.1667, 0.6667, 0.1678], ["Ga", 0.3333, 1.0, 0.1678], ["Ga", 0.1667, 0.1667, 0.1678], ["Ga", 0.3333, 0.5, 0.1678], ["Ga", 0.5, 0.8333, 0.1678], ["Ga", 0.5, 0.3333, 0.1678], ["Ga", 0.6667, 0.6667, 0.1678], ["Ga", 0.8333, 1.0, 0.1678], ["Ga", 0.6667, 0.1667, 0.1678], ["Ga", 0.8333, 0.5, 0.1678], ["Ga", 0.0, 0.8333, 0.1678], ["Ga", 1.0, 0.3333, 0.1678], ["N", 0.0, 0.5, 0.1816], ["N", 0.1667, 0.8333, 0.1816], ["N", 0.0, 0.0, 0.1816], ["N", 0.1667, 0.3333, 0.1816], ["N", 0.3333, 0.6667, 0.1816], ["N", 0.3333, 0.1667, 0.1816], ["N", 0.5, 0.5, 0.1816], ["N", 0.6667, 0.8333, 0.1816], ["N", 0.5, 0.0, 0.1816], ["N", 0.6667, 0.3333, 0.1816], ["N", 0.8333, 0.6667, 0.1816], ["N", 0.8333, 0.1667, 0.1816], ["Ga", 0.0, 0.5, 0.2238], ["Ga", 0.1667, 0.8333, 0.2238], ["Ga", 0.0, 0.0, 0.2238], ["Ga", 0.1667, 0.3333, 0.2238], ["Ga", 0.3333, 0.6667, 0.2238], ["Ga", 0.3333, 0.1667, 0.2238], ["Ga", 0.5, 0.5, 0.2238], ["Ga", 0.6667, 0.8333, 0.2238], ["Ga", 0.5, 0.0, 0.2238], ["Ga", 0.6667, 0.3333, 0.2238], ["Ga", 0.8333, 0.6667, 0.2238], ["Ga", 0.8333, 0.1667, 0.2238], ["N", 0.1667, 0.6667, 0.2375], ["N", 0.3333, 1.0, 0.2375], ["N", 0.1667, 0.1667, 0.2375], ["N", 0.3333, 0.5, 0.2375], ["N", 0.5, 0.8333, 0.2375], ["N", 0.5, 0.3333, 0.2375], ["N", 0.6667, 0.6667, 0.2375], ["N", 0.8333, 1.0, 0.2375], ["N", 0.6667, 0.1667, 0.2375], ["N", 0.8333, 0.5, 0.2375], ["N", 0.0, 0.8333, 0.2375], ["N", 1.0, 0.3333, 0.2375], ["H", 0.3333, 1.0, 0.2595], ["H", 0.1667, 0.1667, 0.2595], ["H", 0.3333, 0.5, 0.2595], ["H", 0.5, 0.8333, 0.2595], ["H", 0.6667, 0.6667, 0.2595], ["H", 0.6667, 0.1667, 0.2595], ["H", 0.8333, 0.5, 0.2595], ["H", 0.0, 0.8333, 0.2595], ["H", 1.0, 0.3333, 0.2595], ["O", 0.7867, 0.1068, 0.9615], ["Al", 0.8491, 0.8357, 0.6547], ["O", 0.461, 0.9949, 0.7592], ["O", 0.3775, 0.7544, 0.736], ["O", 0.1604, 0.7953, 0.7412], ["O", 0.2716, 0.104, 0.9589], ["Al", 0.6582, 0.666, 0.773], ["Al", 0.8583, 0.4952, 0.9448], ["Al", 0.8072, 0.3077, 0.7223], ["O", 0.0162, 0.5326, 0.9657], ["Al", 0.5501, 0.7857, 0.7385], ["Al", 0.6757, 0.167, 0.9488], ["Al", 0.2586, 0.627, 0.7108], ["O", 0.8352, 0.3724, 0.6858], ["O", 0.4567, 0.0362, 0.8181], ["Al", 0.5082, 0.4143, 0.6757], ["Al", 0.219, 0.8211, 0.8852], ["Al", 0.4975, 0.3234, 0.7938], ["O", 0.2925, 0.9828, 0.9072], ["Al", 0.9698, 0.3683, 0.6643], ["Al", 0.0078, 0.6174, 0.7383], ["Al", 0.624, 0.2206, 0.6694], ["Al", 0.7276, 0.4601, 0.837], ["O", 0.1366, 0.4744, 0.6801], ["O", 0.3014, 0.0926, 0.8527], ["La", 0.5128, 0.837, 0.6694], ["Al", 0.4761, 0.6759, 0.9465], ["O", 0.3019, 0.632, 0.6406], ["O", 0.9515, 0.1056, 0.78], ["O", 0.6843, 0.9273, 0.7577], ["O", 0.9252, 0.2026, 0.8752], ["O", 0.3115, 0.2347, 0.7948], ["O", 0.4902, 0.6333, 0.7631], ["O", 0.1628, 0.1461, 0.9049], ["La", 0.9651, 0.3194, 0.8258], ["O", 0.1716, 0.2593, 0.7446], ["O", 0.94, 0.6751, 0.7702], ["Al", 0.3118, 0.8227, 0.763], ["O", 0.2731, 0.1234, 0.6424], ["Al", 0.1427, 0.1464, 0.9435], ["O", 0.6293, 0.7974, 0.86], ["O", 0.7424, 0.7186, 0.7401], ["O", 0.4962, 0.689, 0.9101], ["O", 0.8409, 0.4461, 0.7456], ["Al", 0.6988, 0.6152, 0.9379], ["Al", 0.2586, 0.2296, 0.7152], ["O", 0.7095, 0.602, 0.8396], ["Al", 0.1019, 0.2419, 0.8795], ["Al", 0.6283, 0.6945, 0.8323], ["O", 0.9439, 0.6485, 0.704], ["La", 0.8787, 0.0118, 0.7259], ["O", 0.0974, 0.9957, 0.8014], ["Al", 0.1673, 0.6583, 0.6566], ["O", 0.1177, 0.1153, 0.6924], ["O", 0.7265, 0.1046, 0.8019], ["Al", 0.6654, 0.3403, 0.8963], ["O", 0.7336, 0.3328, 0.9649], ["O", 0.3941, 0.6191, 0.6921], ["O", 0.5544, 0.0613, 0.6478], ["O", 0.7198, 0.8002, 0.8009], ["O", 0.5693, 0.2412, 0.7711], ["Al", 0.4927, 0.1421, 0.7378], ["Al", 0.0766, 0.8574, 0.7751], ["O", 0.0596, 0.9695, 0.748], ["O", 0.8269, 0.6284, 0.9628], ["O", 0.3378, 0.1331, 0.7268], ["O", 0.6366, 0.4982, 0.7817], ["O", 0.2534, 0.7191, 0.9094], ["Al", 0.319, 0.9802, 0.9445], ["O", 0.9704, 0.0093, 0.9574], ["O", 0.6302, 0.8298, 0.9628], ["O", 0.9889, 0.9968, 0.6412], ["Al", 0.4955, 0.1506, 0.849], ["Al", 0.3025, 0.4786, 0.6661], ["O", 0.1742, 0.2985, 0.96], ["La", 0.1523, 0.9051, 0.6973], ["O", 0.6333, 0.1756, 0.7134], ["Al", 0.7902, 0.952, 0.9431], ["O", 0.7037, 0.3707, 0.6429], ["Al", 0.0933, 0.3693, 0.7511], ["O", 0.4956, 0.044, 0.9591], ["Al", 0.1185, 0.1191, 0.7729], ["Al", 0.3262, 0.8566, 0.8195], ["O", 0.1286, 0.2092, 0.8435], ["Al", 0.6594, 0.8096, 0.8958], ["Al", 0.7531, 0.1318, 0.887], ["O", 0.1761, 0.3194, 0.6434], ["O", 0.6436, 0.8641, 0.706], ["Al", 0.8225, 0.5227, 0.6651], ["O", 0.1654, 0.8076, 0.6434], ["O", 0.8857, 0.8422, 0.691], ["O", 0.0464, 0.7407, 0.8759], ["O", 0.7948, 0.4379, 0.8699], ["O", 0.8492, 0.6783, 0.6431], ["O", 0.4988, 0.2575, 0.6796], ["O", 0.7189, 0.2299, 0.9142], ["Al", 0.3068, 0.1337, 0.8897], ["O", 0.3656, 0.7537, 0.7947], ["O", 0.6854, 0.5368, 0.6868], ["Al", 0.1536, 0.6419, 0.9402], ["O", 0.7629, 0.7829, 0.9223], ["O", 0.5351, 0.5564, 0.9583], ["O", 0.4462, 0.5846, 0.8224], ["O", 0.728, 0.9855, 0.9091], ["O", 0.2225, 0.4052, 0.8907], ["O", 0.9834, 0.5397, 0.9167], ["Al", 0.8031, 0.5031, 0.7782], ["Al", 0.7981, 0.6786, 0.7091], ["O", 0.4882, 0.2482, 0.8873], ["O", 0.6373, 0.1412, 0.8634], ["Al", 0.7748, 0.9831, 0.79], ["O", 0.9917, 0.5228, 0.6438], ["O", 0.6963, 0.831, 0.6427], ["O", 0.7059, 0.4757, 0.9215], ["O", 0.3154, 0.6461, 0.9609], ["O", 0.928, 0.2572, 0.7325], ["O", 0.1152, 0.5316, 0.7352], ["O", 0.2419, 0.7485, 0.6887], ["O", 0.559, 0.3107, 0.8285], ["O", 0.3156, 0.8199, 0.8554], ["O", 0.1769, 0.4469, 0.785], ["La", 0.328, 0.6044, 0.8701], ["Al", 0.9789, 0.5622, 0.8785], ["O", 0.1989, 0.817, 0.9599], ["Al", 0.3575, 0.5893, 0.7912], ["O", 0.8768, 0.2131, 0.6457], ["Al", 0.5725, 0.093, 0.7891], ["Al", 0.1427, 0.1502, 0.6554], ["O", 0.3458, 0.3736, 0.6924], ["O", 0.4652, 0.4917, 0.6458], ["Al", 0.2085, 0.1283, 0.8258], ["O", 0.8314, 0.4402, 0.8101], ["O", 0.0676, 0.5034, 0.8552], ["O", 0.2117, 0.8466, 0.7925]]}, "definitions": "The barrier for holes is the channel's valence edge less the insulator's, and that for electrons is the insulator's conduction edge less the channel's. By our own rule, the glass's valence edge passes over one filled level for every 20 anions, which in oxides usually puts it 0.2 to 0.7 eV under the highest, and with nitrogen can put it further. Its conduction edge passes over up to as many empty levels that are spread over fewer than ten atoms.", "run_times": ["r²SCAN and HSE06 on the channel's crystal (4 atoms): 11 s on 16 vCPUs (Intel Xeon).", "melt, quench and vibrations of the glass with PET-MAD, 6 runs (120 atoms): 2,777 to 2,895 s each on 4 vCPUs (AMD EPYC).", "r²SCAN relaxation of the glass in the DFT code, 6 runs (120 atoms): 106 to 367 s each on 16 vCPUs (AMD EPYC, Intel Xeon).", "levels of the glass in the DFT code, once with HSE06 and twice with dielectric-dependent PBE0, 6 runs (120 atoms): 172 to 497 s each on 16 vCPUs (AMD EPYC, Intel Xeon).", "melt and quench of the insulator on the channel with PET-MAD, 10 runs (302 atoms): 1,543 to 2,186 s each on 16 vCPUs (AMD EPYC).", "r²SCAN relaxation of the stack in the DFT code, 10 runs (392 atoms): 462 to 1,140 s each on 16 vCPUs (AMD EPYC, Intel Xeon)."]}